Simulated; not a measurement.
{"film": "amorphous SiO₂ of ordinary density, built by bond switching", "guest": "Y", "method": "Plane-wave PAW DFT in our DFT code, at Γ, in fixed periodic cells with one added atom of the guest. Many starts were proposed by a learned potential, and r²SCAN found every structure here, with a cutoff of 330 eV, coarse grids and a held total spin. Energies are single points at those structures, with a free spin and the program's search for lower electronic states, in r²SCAN, r²SCAN+rVV10 and PBEsol at 570 eV, and in HSE06 and DD-PBE0 at 510 eV. (The cutoffs are smooth, and the program's warnings quote their upper ends, 10% higher.) Another method may prefer another site, spin or path than r²SCAN's. DD-PBE0 is PBE0 with 1/ε∞ of exact exchange, here 0.47. A full shell with a wide gap was tested for a magnetic state only in r²SCAN. There is no spin–orbit coupling, and no thermal or zero-point term. A cell's highest filled and lowest empty Kohn–Sham levels are given where they lie at the guest, shifted for its images, which can put them outside the gap.", "cells": "The film is modelled by 5 periodic cells, with no surface, which were chosen from 12 for a low energy and a wide gap. Each was built from chosen groups, with no dangling bond, by Wooten, Winer and Weaire's bond switching on our own rough springs, at a chosen 2.2 g/cm³, so its chemistry is assumed, and a deposited film has more defects. The learned potential PET-MAD-S 1.6 then relaxed each, with or without a brief anneal, and kept whichever of 50 or more local disturbances lowered it, and r²SCAN+rVV10 relaxed it to zero stress. This record uses 2 of them.", "check_against_measurements": "We found no measured energy of solution or charge level to check these against. Ten ions' bonds in silica, two silicate glasses and As₂Se₃ were a mean of 3.7% from those in X-ray absorption, and mostly too long, which missed our mark of 3%. The measured ions have compensating charges nearby, which these lack, and six are in a glass of another composition.", "known_errors": "Cells scatter by a median 0.14 eV, and in 10 trials another seed's first search moved the stablest energy by a mean of 0.15 eV (each about 6% of a typical one), and at worst by 0.65 eV. In cells four times as large, 9 energies at charge +1 moved by a mean of 0.02 eV (about 1%), 16 at +2 by 0.10 eV (2%), and 10 at higher charges by 0.25 eV (5%), and at worst by 0.53 eV. About a tenth of charged sites have a potential that is centred away from the guest, and can be further off. VASP's r²SCAN, at the same structures, differed from 21 energies of solution by a mean of 0.04 eV (1.5%). A search twice as hard found a site over 0.1 eV lower for 16 of 81 charges, and ended that much higher for 3. Real films have rarer and deeper sites, and other defects, than a few small cells do, and their density may differ.", "film_alone": {"atoms_in_a_cell": {"Si": 36, "O": 72}, "density_g_per_cm3": 2.27, "r²SCAN_permittivity_at_Γ_as_a_median_of_three_cells": {"static": 3.81, "optical": 2.13}, "gap_at_Γ_eV": {"r²SCAN": 6.45, "r²SCAN+rVV10": 6.32, "PBEsol": 5.72, "HSE06": 7.55, "DD-PBE0": 10.63}}, "definitions": "An energy of solution is that of moving one atom from its own crystal (hcp Y, relaxed in each semilocal method on a dense mesh), or from the vacuum, to the lowest site found in a cell. Any electrons go to or from the middle of that method's gap. A real contact sets another Fermi level, and each eV higher adds the charge × 1 eV, so a negative energy needn't mean that the metal dissolves. A charge is the whole cell's, and needn't be the guest's oxidation state. Its images are corrected by Kumagai and Oba's scheme. Charges from 0 to +3 were tried. A learned potential relaxed over 100 starts in a cell, in its voids and its bonds, and at each charge r²SCAN relaxed the lowest few and some others. The guest replaces no atom, so a slow reaction with the film could end lower. A charge has values only if r²SCAN leaves no loose electron, hole or spin in the film in at least half of the cells, though the film's own bonds may take up or give a pair of electrons. A level under 0 or over the gap lies in a band. Two of the film's atoms count as bonded up to 0.33 Å over their covalent radii's sum, unless both are Si, Ge, B or P and they share two or more N, O or C neighbours. A bond is listed as broken or made only if their distance also changes by over 0.5 Å, and a metal's contacts with metals, Si or Ge aren't listed.", "stablest_charge_at_mid-gap": {"r²SCAN": "+1", "r²SCAN+rVV10": "+1", "PBEsol": "+1", "HSE06": "+1", "DD-PBE0": "+1"}, "its_mean_energy_of_solution_eV": {"from_its_crystal": {"r²SCAN": -1.42, "r²SCAN+rVV10": -1.61, "PBEsol": -1.34}, "from_the_free_atom": {"r²SCAN": -5.53, "r²SCAN+rVV10": -5.95, "PBEsol": -5.95, "HSE06": -5.52, "DD-PBE0": -5.76}}, "references'_moments_μB": {"the_free_atom": 1.0, "an_atom_of_its_crystal": {"r²SCAN": 0.7, "r²SCAN+rVV10": 0.6, "PBEsol": 0.0}}, "mean_charge_levels_over_the_valence_edge_eV": {"r²SCAN": {"+3/+1": 2.11, "+1/0": 4.97}, "r²SCAN+rVV10": {"+3/+1": 2.12, "+1/0": 4.93}, "PBEsol": {"+3/+1": 1.77, "+1/0": 4.73}, "HSE06": {"+3/+1": 2.95, "+1/0": 5.86}, "DD-PBE0": {"+3/+1": 4.92, "+1/0": 7.7}}, "methods_agree_on": {"the_stablest_charge": true, "the_sign_from_its_crystal": true, "the_sign_from_the_free_atom": true}, "by_charge": {"0": {"mean_from_its_crystal_eV": {"r²SCAN": 0.33, "r²SCAN+rVV10": 0.15, "PBEsol": 0.54}, "mean_from_the_free_atom_eV": {"r²SCAN": -3.78, "r²SCAN+rVV10": -4.18, "PBEsol": -4.08, "HSE06": -3.44, "DD-PBE0": -3.38}, "r²SCAN_lowest_sites": {"cell 1": {"from_its_crystal_eV": 0.58, "the_same_in_VASP_6.6.1_eV": 0.56, "film's_bonds_changed": {"broken": {"Si–O": 2}}, "neighbours_Å": "O 2.08, O 2.12, O 2.25, O 2.29, O 2.50, O 2.71", "guest's_Bader_charge_e": 2.27, "cell's_moment_μB": 1.0, "guest's_Hirshfeld_moment_μB": 0.02, "highest_filled_level": {"over_the_film's_valence_edge_eV": 4.91, "share_on_the_guest": 0.0}, "atoms_within_3.6_Å_of_the_guest_xyz": "O -0.04 0.77 -1.93; O -1.55 -1.22 0.79; O 1.03 1.46 1.37; O -1.43 1.52 0.94; O 0.24 -2.36 -0.79; O 1.13 -1.90 1.56; O -0.43 -0.48 3.07; Si -1.76 -1.12 2.35; O -2.16 -1.58 -1.83; Si -0.35 2.66 1.88; Si 0.72 -3.15 0.57; Si -0.88 -2.56 -2.01; Si -2.94 1.67 0.35; O -3.37 0.33 -0.41; Si -0.01 2.17 -2.68; Si 2.38 1.16 2.24; Si 0.99 -1.25 3.08"}, "cell 2": {"from_its_crystal_eV": 0.08, "film's_bonds_changed": {"broken": {"Si–O": 2}}, "neighbours_Å": "O 2.06, O 2.08, O 2.29, O 2.37, O 2.42", "guest's_Bader_charge_e": 2.26, "cell's_moment_μB": 1.0, "guest's_Hirshfeld_moment_μB": 0.09, "highest_filled_level": {"over_the_film's_valence_edge_eV": 4.2, "share_on_the_guest": 0.04}, "lowest_empty_level": {"over_the_film's_valence_edge_eV": 6.04, "share_on_the_guest": 0.08}, "atoms_within_3.6_Å_of_the_guest_xyz": "O -0.21 -2.01 0.40; O -1.36 0.92 1.28; O -0.25 -0.07 -2.27; O 1.73 1.02 -1.26; O 1.45 0.51 1.87; Si 1.59 -0.22 -2.53; Si -0.82 -3.17 -0.50; Si 1.95 2.62 -1.08; Si -1.54 1.29 2.82; Si 1.01 -0.08 3.37; Si 2.55 1.75 1.74; O 2.24 2.73 0.51"}}}, "+1": {"mean_from_its_crystal_eV": {"r²SCAN": -1.42, "r²SCAN+rVV10": -1.61, "PBEsol": -1.34}, "mean_from_the_free_atom_eV": {"r²SCAN": -5.53, "r²SCAN+rVV10": -5.95, "PBEsol": -5.95, "HSE06": -5.52, "DD-PBE0": -5.76}, "r²SCAN_lowest_sites": {"cell 1": {"from_its_crystal_eV": -0.96, "the_same_in_VASP_6.6.1_eV": -0.96, "charge_correction_in_that_eV": 0.48, "film's_bonds_changed": {"broken": {"Si–O": 1}}, "neighbours_Å": "O 2.02, O 2.25, O 2.26, O 2.44, O 2.48, O 2.53", "guest's_Bader_charge_e": 2.29, "cell's_moment_μB": 0, "highest_filled_level": {"over_the_film's_valence_edge_eV": 1.83, "share_on_the_guest": 0.01}, "lowest_empty_level": {"over_the_film's_valence_edge_eV": 5.13, "share_on_the_guest": 0.58}, "atoms_within_3.6_Å_of_the_guest_xyz": "O 1.06 0.90 1.47; O 0.69 -2.09 -0.46; O 1.97 -0.08 -1.09; O 0.32 1.71 -1.72; O -1.69 0.10 1.81; O -2.49 0.05 -0.47; Si 1.91 1.25 -2.00; Si -2.90 -0.64 0.99; Si 2.36 -1.85 -1.29; Si 1.08 0.83 3.06; O -0.43 -2.37 2.39; Si -0.29 -3.35 -0.79; O -1.53 -2.68 -1.61"}, "cell 2": {"from_its_crystal_eV": -1.88, "charge_correction_in_that_eV": 0.49, "film's_bonds_changed": {"broken": {"Si–O": 2}, "made": {"Si–Si": 1}}, "neighbours_Å": "O 2.00, O 2.04, O 2.48, O 2.57, O 2.65, O 2.68, O 3.03", "cell's_moment_μB": 0, "atoms_within_3.6_Å_of_the_guest_xyz": "O 1.27 -1.31 0.82; O -0.17 -0.85 -1.85; O -0.70 2.26 0.73; O 2.43 0.74 -0.35; O 0.62 2.18 -1.37; O -1.96 -1.72 0.61; O -1.12 0.76 2.72; Si -0.61 3.07 -0.72; Si 2.34 -2.33 0.23; Si 2.25 2.19 -1.08; Si -1.24 -1.54 -2.83; Si -1.58 2.22 2.13"}}}, "+2": {"mean_from_its_crystal_eV": {"r²SCAN": -0.2, "r²SCAN+rVV10": -0.48, "PBEsol": 0.12}, "mean_from_the_free_atom_eV": {"r²SCAN": -4.31, "r²SCAN+rVV10": -4.81, "PBEsol": -4.49, "HSE06": -4.46, "DD-PBE0": -5.22}, "r²SCAN_lowest_sites": {"cell 1": {"from_its_crystal_eV": 0.07, "the_same_in_VASP_6.6.1_eV": 0.12, "charge_correction_in_that_eV": 1.72, "film's_bonds_changed": "none", "neighbours_Å": "O 2.26, O 2.35, O 2.41, O 2.57, O 2.72, O 3.01, O 3.07", "guest's_Bader_charge_e": 1.75, "cell's_moment_μB": 1.0, "guest's_Hirshfeld_moment_μB": 0.73, "highest_filled_level": {"over_the_film's_valence_edge_eV": 2.76, "share_on_the_guest": 0.67}, "lowest_empty_level": {"over_the_film's_valence_edge_eV": 4.17, "share_on_the_guest": 0.68}, "atoms_within_3.6_Å_of_the_guest_xyz": "O 0.45 1.84 1.24; O -1.78 -0.16 -1.52; O 1.29 -1.58 -1.29; O 2.47 -0.39 0.60; O -0.53 2.03 -1.74; O -0.86 -2.80 0.69; O -2.18 1.87 1.08; Si 2.83 -1.19 -0.80; Si -0.94 2.29 2.05; Si -1.75 1.21 -2.47; Si -2.31 -1.67 -1.99; Si 1.60 3.02 0.86; O -0.95 -2.43 -2.42"}, "cell 2": {"from_its_crystal_eV": -0.46, "charge_correction_in_that_eV": 1.75, "film's_bonds_changed": {"broken": {"Si–O": 1}}, "neighbours_Å": "O 1.99, O 2.47, O 2.48, O 2.53, O 2.56, O 2.66, O 2.98", "guest's_Bader_charge_e": 2.33, "cell's_moment_μB": 1.0, "guest's_Hirshfeld_moment_μB": 0.01, "highest_filled_level": {"over_the_film's_valence_edge_eV": 0.32, "share_on_the_guest": 0.01}, "lowest_empty_level": {"over_the_film's_valence_edge_eV": 3.02, "share_on_the_guest": 0.04}, "atoms_within_3.6_Å_of_the_guest_xyz": "O -0.50 -0.63 -1.82; O 1.46 -1.98 0.23; O 2.03 1.10 -0.91; O -0.72 -2.15 1.13; O -1.34 0.97 1.95; O -0.84 2.52 0.09; O -2.75 -1.14 0.14; Si 0.40 -3.22 0.60; Si -1.83 2.49 1.42; Si -2.33 -2.07 1.41; O 0.37 2.72 -2.13; Si -1.40 -1.26 -3.01; Si 3.51 0.57 -0.34"}}}, "+3": {"mean_from_its_crystal_eV": {"r²SCAN": 0.8, "r²SCAN+rVV10": 0.48, "PBEsol": 0.83}, "mean_from_the_free_atom_eV": {"r²SCAN": -3.31, "r²SCAN+rVV10": -3.86, "PBEsol": -3.78, "HSE06": -3.86, "DD-PBE0": -4.97}, "r²SCAN_lowest_sites": {"cell 1": {"from_its_crystal_eV": 0.78, "the_same_in_VASP_6.6.1_eV": 0.85, "charge_correction_in_that_eV": 3.68, "film's_bonds_changed": "none", "neighbours_Å": "O 2.32, O 2.39, O 2.40, O 2.42, O 2.45, O 2.56, O 2.63, O 2.67, O 2.68", "guest's_Bader_charge_e": 2.34, "cell's_moment_μB": 0, "lowest_empty_level": {"over_the_film's_valence_edge_eV": 2.64, "share_on_the_guest": 0.66}, "atoms_within_3.6_Å_of_the_guest_xyz": "O 0.44 1.67 -1.55; O 0.28 -1.31 1.98; O 1.24 1.94 0.66; O -2.29 0.60 -0.51; O -1.81 -1.50 0.66; O -0.79 1.47 1.95; O 2.30 -0.43 -1.20; O 0.19 -0.48 -2.62; O 0.67 -2.39 -1.02; Si 1.42 -1.46 -2.13; Si 0.74 2.00 2.23; Si -3.04 -0.38 0.64; Si -0.94 -2.43 1.74; Si 1.21 2.87 -0.73; Si -0.08 1.11 -3.00; O 2.96 -0.92 1.13; O 1.42 0.80 3.06"}, "cell 2": {"from_its_crystal_eV": 0.83, "charge_correction_in_that_eV": 3.87, "film's_bonds_changed": "none", "neighbours_Å": "O 2.29, O 2.31, O 2.37, O 2.39, O 2.42, O 2.57, O 3.00, O 3.12", "guest's_Bader_charge_e": 2.37, "cell's_moment_μB": 0, "lowest_empty_level": {"over_the_film's_valence_edge_eV": 2.24, "share_on_the_guest": 0.69}, "atoms_within_3.6_Å_of_the_guest_xyz": "O 2.07 0.49 -0.86; O -0.77 2.00 0.87; O -0.51 -2.28 0.37; O 1.77 -1.45 0.70; O 0.23 0.04 -2.41; O 1.49 1.33 1.62; O -2.82 1.05 0.00; Si 3.03 -0.54 0.09; O -2.02 0.28 2.36; Si -2.31 1.57 1.43; Si 1.83 0.50 -2.53; Si 0.44 2.57 1.85; Si 0.96 -2.92 0.93; Si -2.02 -2.96 0.00"}}}}, "run_times": ["relaxations with a learned potential, and not DFT, 16 runs (109 atoms): 5 to 22 s each on one shared H100.", "relaxations at each charge, in r²SCAN at the searches' cutoff, in our DFT code, 2 runs (109 atoms): 91 to 92 s each on one H100.", "single points in r²SCAN, then r²SCAN+rVV10, then PBEsol, with the search for lower states, in our DFT code, 10 runs (108 to 109 atoms): 51 to 359 s each on 8 vCPUs (AMD EPYC, AMD EPYC 9755).", "single points in HSE06, then DD-PBE0, with the search for lower states, in our DFT code, 2 runs (108 atoms): 14 to 21 s each on one H200.", "relaxations of the film with the guest taken out, in r²SCAN at the searches' cutoff, in our DFT code, 2 runs (108 atoms): 293 to 386 s each on 4 vCPUs (AMD EPYC 9755).", "single points in r²SCAN, with the search for lower states, in our DFT code (108 atoms): 49 s on 8 vCPUs (AMD EPYC 9755).", "single points in HSE06, then DD-PBE0, with the search for lower states, in our DFT code, 8 runs (109 atoms): 15 to 34 s each on one H100.", "relaxations at each charge, in r²SCAN at the searches' cutoff, in our DFT code (109 atoms): 498 s on 4 vCPUs (AMD EPYC 9755).", "the free atom in r²SCAN, in our DFT code (1 atoms): 145 s on 8 vCPUs (AMD EPYC).", "the free atom in r²SCAN+rVV10, in our DFT code (1 atoms): 207 s on 8 vCPUs (AMD EPYC).", "the free atom in PBEsol, in our DFT code (1 atoms): 84 s on 8 vCPUs (AMD EPYC).", "the free atom in HSE06, in our DFT code (1 atoms): 171 s on 8 vCPUs (AMD EPYC).", "the free atom in DD-PBE0, in our DFT code (1 atoms): 544 s on 8 vCPUs (AMD EPYC).", "the guest's own crystal, relaxed in r²SCAN, in our DFT code (2 atoms): 64 s on 8 vCPUs (AMD EPYC).", "the guest's own crystal, relaxed in r²SCAN+rVV10, in our DFT code (2 atoms): 63 s on 8 vCPUs (AMD EPYC).", "the guest's own crystal, relaxed in PBEsol, in our DFT code (2 atoms): 26 s on 8 vCPUs (AMD EPYC)."]}